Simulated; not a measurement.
{"molecule": "CuH2", "what": "The cross section and rate for the ionisation of copper dihydride by electrons, with its polarisability, in the gas", "formula": "H2Cu", "about": "Each species is calculated as one molecule in vacuum, in its lowest form found. Molecules are chosen to fill series, and some have never been made.", "series": ["The ions of MH2, in the gas", "The ions of CuHX, in the gas", "The ions of CuX2, in the gas", "The ions of CuH₂₋ₙFₙ, in the gas", "The ions of CuH₂₋ₙClₙ, in the gas", "The ions of CuH₂₋ₙ(acac)ₙ, in the gas", "The ions of CuH₂₋ₙ(hfac)ₙ, in the gas", "The ions of CuH₂₋ₙ(dmap)ₙ, in the gas"], "method": {"structure": "The lowest form found of the neutral, a doublet, from starts that the learned potential OrbMol-v2 proposed. It was relaxed in ωB97X-D3(BJ), in PySCF.", "cross_section": "The binary-encounter-Bethe (BEB) model of Kim and Rudd (Phys. Rev. A 50, 3954), a formula with no fitted constant, on the binding and kinetic energies of Hartree–Fock orbitals from PySCF 2.15.1. Those are in def2-TZVP. The level with the largest share (72%) of the orbital that ωB97X-D3(BJ)'s ion lacks is moved to ωB97M-V's vertical ionisation energy, as is any that lies above that, and the others keep Hartree–Fock's energies, which are often too deep. The rates depend strongly on those levels, so they're rougher than the peak. It's the total over all the ions that a collision gives, but leaves out excitation followed by autoionisation. Orbitals of like energies are listed together. Atoms beyond Ne have that basis uncontracted, and SBKJC core potentials, after Huo and Kim (Chem. Phys. Lett. 319, 576). Ionisation from those cores is left out.", "on_G₀W₀'s_levels": "The same sum, on ωB97X-D3(BJ)'s orbitals in that basis, with their binding energies from PySCF's G₀W₀ (density-fitted, by analytic continuation), and with no level moved. Each estimates a band of the photoelectron spectrum, without spin–orbit coupling, though beyond about 20 eV a real band often breaks up into satellites. Levels that DFT puts deeper than 40 eV only keep DFT's energies, and are marked so. A level's make-up is Löwdin's, in the free atoms' orbitals. Each spin has levels of its own, which only roughly stand for the ion's multiplets.", "dipole_and_polarisability": "ωB97M-V without its VV10 term, in PySCF, with all electrons in x2c-TZVPPall and diffuse functions. The polarisability is the electronic part alone, from the dipole in small static fields."}, "checks_against_measurements": ["On 1 measured peak cross section of a transition metal's compound, BEB on Hartree–Fock's levels is off by 0.30 Å² (2.0%), but that is too few to judge. BEB on G₀W₀'s levels is off by 9.7%.", "The rates, and the cross sections away from the peak, aren't checked.", "On 23 measured first photoelectron bands of transition metals' compounds (mostly closed shells), G₀W₀ is off by a mean of 0.25 eV (2.6%) and at most 0.7 eV, which passes the limit of 5% that was set beforehand. Their deeper levels aren't checked.", "On 16 measured polarisabilities (of hydrides, halides, three metallocenes and OsO4), ωB97M-V is off by a mean of 0.31 Å³ (3.6%), which passes the limit of 6% that was set beforehand, as do its trends. It had no case like this one, so this counts as unchecked."], "doubts": ["Some of these results are doubtful; see the notes after them."], "vertical_ionisation_energy_eV": {"ωB97M-V": 9.87, "PBE0-D3(BJ)": 9.85, "r²SCAN-D4": 9.83, "B2GP-PLYP-D3(BJ)": 9.25, "CCSD(T)": 9.54}, "Hartree–Fock_orbitals_[binding_eV,kinetic_eV,electrons]": [[9.8, 22.2, 1, "moved to the ionisation energy"], [11.1, 32.6, 1], [12.4, 27.1, 1], [12.5, 23.0, 1], [18.5, 262.2, 2], [18.8, 269.0, 1], [19.9, 270.8, 3], [20.2, 266.4, 1], [20.8, 269.2, 1], [22.4, 271.3, 1], [96.1, 138.3, 3], [98.1, 138.7, 1], [100.4, 139.6, 2], [145.4, 72.6, 1], [148.4, 73.0, 1]], "BEB_cross_section_Å²": {"10 eV": 0.0101, "12 eV": 0.228, "15 eV": 0.85, "20 eV": 1.74, "30 eV": 2.94, "50 eV": 3.82, "70 eV": 4.0, "100 eV": 3.92, "200 eV": 3.32, "500 eV": 2.2, "1000 eV": 1.43}, "its_peak": {"eV": 74, "Å²": 4.01}, "BEB_rate_coefficient_for_Maxwellian_electrons_m³_per_s": {"kT = 2 eV": {"value": 1.3e-16, "with_the_methods'_highest_and_lowest_ionisation_energies": [1.3e-16, 1.7e-16]}, "kT = 3 eV": {"value": 1e-15, "with_the_methods'_highest_and_lowest_ionisation_energies": [1e-15, 1.2e-15]}, "kT = 5 eV": {"value": 6.4e-15, "with_the_methods'_highest_and_lowest_ionisation_energies": [6.4e-15, 7.1e-15]}, "kT = 10 eV": {"value": 3e-14, "with_the_methods'_highest_and_lowest_ionisation_energies": [3e-14, 3.2e-14]}}, "on_G₀W₀'s_levels": {"G₀W₀_levels_[binding_eV,kinetic_eV,electrons,make-up]": [[9.8, 61.6, 1, "81% H 1s"], [10.5, 86.4, 1, "36% H 1s, 34% Cu 4s"], [11.2, 135.0, 1, "44% Cu 3d, 29% H 1s"], [11.6, 152.4, 1, "62% Cu 3d, 37% H 1s"], [11.9, 258.2, 3, "98% Cu 3d"], [12.3, 262.6, 3, "99% Cu 3d"], [12.8, 196.8, 1, "77% Cu 3d"], [13.5, 218.9, 1, "85% Cu 3d"], [13.7, 142.4, 1, "57% Cu 3d, 34% H 1s"], [80.8, 137.5, 6, "100% Cu 3p", "DFT's"], [124.7, 72.1, 2, "99% Cu 3s", "DFT's"]], "BEB_cross_section_Å²": {"10 eV": 0.0104, "12 eV": 0.171, "15 eV": 0.69, "20 eV": 1.53, "30 eV": 2.65, "50 eV": 3.72, "70 eV": 4.14, "100 eV": 4.35, "200 eV": 4.11, "500 eV": 2.94, "1000 eV": 1.97}, "its_peak": {"eV": 115, "Å²": 4.37}, "BEB_rate_coefficient_for_Maxwellian_electrons_m³_per_s": {"kT = 2 eV": 1.1e-16, "kT = 3 eV": 8.7e-16, "kT = 5 eV": 5.5e-15, "kT = 10 eV": 2.8e-14}, "agreement": "Its first level, at 9.76 eV, is 1% below ωB97M-V's vertical ionisation energy. Its peak is 9% above that on Hartree–Fock's levels, and its rate at kT = 3 eV is 17% below theirs."}, "in_ωB97M-V": {"dipole_moment_D": 2.0, "mean_polarisability_Å³": 5.31}, "atoms_in_ωB97X-D3(BJ)_Å": "Cu 0.000 0.000 0.000; H -0.270 -1.489 0.120; H 1.202 0.626 0.685", "notes_on_the_results": {"doubts": ["In ωB97M-V, CuH2⁺ at the neutral's structure is a mixture of spins (⟨S²⟩ is 0.30, against 0.00 for a pure singlet), and no energy is corrected for that."]}, "run_times": ["ωB97X-D3(BJ) relaxations of a neutral species, with its vibrations, and its single points in four functionals and with spin–orbit coupling, and its ions at that structure, its Hartree–Fock orbitals and its dipole in small fields, in PySCF (3 atoms): 84 s on 4 vCPUs (AMD EPYC).", "ωB97X-D3(BJ) single points of a neutral and its cation, with the neutral's Hartree–Fock orbitals and G0W0 levels, in PySCF (3 atoms): 19 s on 4 vCPUs (Intel Xeon)."]}